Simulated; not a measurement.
{"formula": "PtRhO4", "space_group": "I4_1md", "property": "magnetocrystalline anisotropy and orbital moments", "method": {"name": "r²SCAN with spin–orbit coupling, by second variation with a local stand-in for r²SCAN's exchange–correlation kernel in the spins' response", "program": "dft", "known_error": "On 20 ferromagnetic metals in our tests, given their measured structures and orders, it had the measured easy direction for 15 and the anisotropy constant within a factor of two for 10, but another order can reverse its sign."}, "notes": ["These values belong to the calculated collinear order, which may well not be the real one, and another order would have others.", "The finest k-mesh has 2,744 points, with 80 empty bands and a smearing of 0.1 eV.", "An element's sites are numbered as they come in the structure.", "The remaining notes are on the crystal's structure and ground state.", "Without a U, r²SCAN can turn an insulating oxide or halide with moments into a metal.", "The magnetic orders were compared without spin–orbit coupling, which is strong on Rh, and can change which is lowest.", "r²SCAN can give a metal moments that are too large, or that the real one lacks, and can choose the wrong order."], "caution": "The crystal's structure or ground state is in some doubt; see the notes after the results.", "structure": {"cell": {"a": 6.384, "c": 6.258}, "sites": [["Pt", "4a", 0, 0, 0], ["Rh", "4a", 0, 0, 0.4955], ["O", "8b", 0, 0.3062, 0.4987], ["O", "8b", 0, 0.3089, 0.9974]], "relaxed_in": "r²SCAN", "starting_structure": "a calculated one from the Alexandria database"}, "values": {"anisotropy_constant_MJ_per_m3": null}, "ground_state": {"method": "r²SCAN", "program": "dft", "energy_above_hull_meV_per_atom": 11, "magnetic_order": "ferromagnetic", "kind_of_order_is_decided_in_this_method": false}, "notes_on_the_results": {"notes": ["None of the figures below is given as a value, since it is an oxide or a halide that comes out as a metal, which is often false and then spoils the anisotropy.", "Spin–orbit coupling is added to the collinear state by second variation. In r²SCAN the spin moments within atomic spheres are Pt 0.06, Rh 0.31, O1 0.12, O2 0.05 μB. The net spin moment gives μ₀M = 0.15 T.", "The easy axis comes out as c. Spins at right angles to it, along a, cost 0.384 meV per magnetic atom more, so K = 0.97 MJ/m³, to within about 0.46 from the k-points and their smearing.", "Orbital moments within atomic spheres, in second variation, with the spins along c and then along a, and positive where parallel to the atom's spin: Pt 0.001 and 0.013; Rh 0.040 and 0.029; O1 0.007 and 0.004; O2 0.005 and 0.003 μB.", "The remaining notes are on the crystal's structure and ground state.", "The magnetic order is undecided, since the lowest states are too close to rank with confidence."]}, "run_times": {"this_property": ["r²SCAN single point with force-theorem magnetic anisotropy, 2 runs (12 atoms, 7×7×7 k-mesh, spin-polarised): 75 s and 3.1 min (14×14×14 k-mesh for the non-self-consistent bands) on 16 vCPUs (Intel Xeon).", "pymatgen, Ewald sums of magnetic dipoles: 1 s on 4 vCPUs (AMD EPYC).", "Together these used 69 vCPU-minutes."]}}